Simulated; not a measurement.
{"formula": "Na2Cu2B12O21", "space_group": "C2/c", "property": "electric field gradients and quadrupole couplings", "method": {"name": "r²SCAN+U (U = 3 eV on Cu)", "program": "dft", "known_error": "In our tests on 74 crystals, none a known magnet or with a U, 83 quadrupole couplings lay typically 10% from the measured ones, but small ones can be far off, and in four salts with nearly degenerate d orbitals Fe's Mössbauer splittings were mostly 1.6 to 3 times too large."}, "notes": ["The gradients are for atoms at rest. Vzz is the tensor's principal value of largest size. A coupling is the size of eQVzz/h, for the isotope's tabulated quadrupole moment Q (Stone, IAEA, INDC(NDS)-0833, 2021). A site's number counts its element's sites in the structure's order.", "The gradients are those of the magnetic state, whose order, uneven filling of the orbitals or slight distortion can give a site a gradient or an asymmetry that the structure's symmetry forbids. Where it makes a site's atoms differ, the largest is given. An NQR line leaves out the hyperfine field of that order, which would split it.", "The remaining notes are on the crystal's structure and ground state.", "In our tests on ten oxides and oxychlorides of divalent Cu, the gap in r²SCAN with a U missed measured ones by 0.4 eV on average, and was from 1.0 too narrow to 0.4 too wide.", "r²SCAN+U can choose the wrong magnetic order, or give one to a crystal that really has none."], "caution": "Some of these results are doubtful; see the notes after them.", "structure": {"cell": {"a": 23.452, "b": 4.672, "c": 17.292, "beta": 125.09}, "sites": [["Na", "8f", 0.1361, 0.0878, 0.4902], ["Cu", "8f", 0.0482, 0.0097, 0.1069], ["B", "8f", 0.0151, 0.4115, 0.8275], ["B", "8f", 0.0572, 0.4463, 0.9915], ["B", "8f", 0.087, 0.1171, 0.7973], ["B", "8f", 0.1615, 0.4311, 0.1535], ["B", "8f", 0.165, 0.2399, 0.2933], ["B", "8f", 0.2472, 0.4095, 0.8162], ["O", "4e", 0, 0.4206, 0.25], ["O", "8f", 0.0303, 0.4174, 0.4068], ["O", "8f", 0.0372, 0.1774, 0.9957], ["O", "8f", 0.0489, 0.2072, 0.7046], ["O", "8f", 0.0741, 0.2148, 0.8594], ["O", "8f", 0.1066, 0.4108, 0.5721], ["O", "8f", 0.1317, 0.2478, 0.1969], ["O", "8f", 0.1425, 0.0683, 0.3345], ["O", "8f", 0.1929, 0.2339, 0.1216], ["O", "8f", 0.21, 0.3657, 0.7219], ["O", "8f", 0.222, 0.4068, 0.3535]], "relaxed_in": "r²SCAN+U (U = 3 eV on Cu)", "starting_structure": "a calculated one from the Materials Project"}, "values": {"sites": {"Na": {"Vzz_1e21_V_per_m2": 0.99, "asymmetry": 0.73, "isotope": "23Na", "quadrupole_coupling_size_MHz": 2.49, "highest_NQR_line_MHz": 1.35}, "Cu": {"Vzz_1e21_V_per_m2": -16.5, "asymmetry": 0.06, "Vzz_axis": "at 89° to its shortest bond (to O)", "isotope": "63Cu", "quadrupole_coupling_size_MHz": 87.7, "highest_NQR_line_MHz": 43.9}, "B1": {"Vzz_1e21_V_per_m2": 0.97, "asymmetry": 0.92, "isotope": "11B", "quadrupole_coupling_size_MHz": 0.956, "highest_NQR_line_MHz": 0.542}, "B2": {"Vzz_1e21_V_per_m2": 2.72, "asymmetry": 0.01, "isotope": "11B", "quadrupole_coupling_size_MHz": 2.67, "highest_NQR_line_MHz": 1.34}, "B3": {"Vzz_1e21_V_per_m2": 2.5, "asymmetry": 0.24, "isotope": "11B", "quadrupole_coupling_size_MHz": 2.45, "highest_NQR_line_MHz": 1.24}, "B4": {"Vzz_1e21_V_per_m2": 0.78, "asymmetry": 0.33, "isotope": "11B", "quadrupole_coupling_size_MHz": 0.763, "highest_NQR_line_MHz": 0.388}, "B5": {"Vzz_1e21_V_per_m2": 2.52, "asymmetry": 0.14, "isotope": "11B", "quadrupole_coupling_size_MHz": 2.47, "highest_NQR_line_MHz": 1.24}, "B6": {"Vzz_1e21_V_per_m2": 2.6, "asymmetry": 0.26, "isotope": "11B", "quadrupole_coupling_size_MHz": 2.55, "highest_NQR_line_MHz": 1.29}, "O1": {"Vzz_1e21_V_per_m2": 8.46, "asymmetry": 0.93, "isotope": "17O", "quadrupole_coupling_size_MHz": 5.23, "highest_NQR_line_MHz": 1.4}, "O2": {"Vzz_1e21_V_per_m2": 8.23, "asymmetry": 0.68, "isotope": "17O", "quadrupole_coupling_size_MHz": 5.09, "highest_NQR_line_MHz": 1.42}, "O3": {"Vzz_1e21_V_per_m2": 4.1, "asymmetry": 0.97, "isotope": "17O", "quadrupole_coupling_size_MHz": 2.54, "highest_NQR_line_MHz": 0.675}, "O4": {"Vzz_1e21_V_per_m2": -7.4, "asymmetry": 0.58, "isotope": "17O", "quadrupole_coupling_size_MHz": 4.58, "highest_NQR_line_MHz": 1.3}, "O5": {"Vzz_1e21_V_per_m2": 7.87, "asymmetry": 0.17, "isotope": "17O", "quadrupole_coupling_size_MHz": 4.87, "highest_NQR_line_MHz": 1.45}, "O6": {"Vzz_1e21_V_per_m2": 8.17, "asymmetry": 0.54, "isotope": "17O", "quadrupole_coupling_size_MHz": 5.05, "highest_NQR_line_MHz": 1.44}, "O7": {"Vzz_1e21_V_per_m2": -7.56, "asymmetry": 0.74, "isotope": "17O", "quadrupole_coupling_size_MHz": 4.68, "highest_NQR_line_MHz": 1.29}, "O8": {"Vzz_1e21_V_per_m2": 8.95, "asymmetry": 0.43, "isotope": "17O", "quadrupole_coupling_size_MHz": 5.54, "highest_NQR_line_MHz": 1.61}, "O9": {"Vzz_1e21_V_per_m2": 8.47, "asymmetry": 0.11, "isotope": "17O", "quadrupole_coupling_size_MHz": 5.25, "highest_NQR_line_MHz": 1.57}, "O10": {"Vzz_1e21_V_per_m2": 8.87, "asymmetry": 0.39, "isotope": "17O", "quadrupole_coupling_size_MHz": 5.49, "highest_NQR_line_MHz": 1.6}, "O11": {"Vzz_1e21_V_per_m2": 7.87, "asymmetry": 0.27, "isotope": "17O", "quadrupole_coupling_size_MHz": 4.87, "highest_NQR_line_MHz": 1.44}}}, "ground_state": {"method": "r²SCAN+U", "program": "dft", "energy_above_hull_meV_per_atom": 3, "magnetic_order": "antiferromagnetic"}, "notes_on_the_results": {"notes": ["Among the atoms of Cu, Vzz lies along 2 different directions.", "By Löwdin's projections, Cu's d orbitals hold 9.25 electrons, and dxy + dx²−y² − (dxz + dyz)/2 − dz² is −0.69, with z along the axis of Vzz. These counts move charge from anions to cations, so they compare only between sites with like neighbours, and to about 0.03 electron. A positive imbalance makes Vzz more positive, but uneven p orbitals, which aren't counted, often outweigh it.", "Where the asymmetry is near 1, Vzz's sign and axis say little.", "The remaining notes are on the crystal's structure and ground state.", "The electrons with a U may settle in several states, and this is the lowest that a search found in this cell."]}, "run_times": {"this_property": ["r²SCAN+U single point with electric field gradients (74 atoms, 54 k-points, spin-polarised): 4.8 min on 16 vCPUs (AMD EPYC).", "r²SCAN+U single point (74 atoms, 54 k-points, spin-polarised): 4.7 min on 16 vCPUs (AMD EPYC).", "Together these used 2.5 vCPU-hours."]}}